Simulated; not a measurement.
{"material": "R-3m SrSn₂As₂(0001) on P6₃/mmc Zr(0001)", "family": "joints between two conductors", "design": {"substrate": "Zr", "film": "SrSn2As2", "fit": 1}, "method": "One abrupt interface between two stoichiometric slabs in vacuum, at 0 K, with the film strained to the substrate. Indices are on the axes of each space group's standard setting. Each crystal was relaxed beforehand in r²SCAN+rVV10 in VASP. The learned potential PET-MAD ranked its faces and endings, and with D3 chose the arrangement, and but for magnetic metals and some other magnets set the film's thinning and inner displacements and each slab's far face, which DFT holds as they are. r²SCAN+rVV10 in our DFT code (PAW, 480 eV, dipole correction) relaxed up to 6 Å on each side of the interface, and the same atoms of each slab alone, for up to three pairs of endings. The values are those of the pair with the highest work of separation less the cost of its two cuts, which is the potential's less what the bare slabs gain in DFT.", "check_against_measurements": {"summary": "The works were compared with published values for 30 pairs. The 6 pairs of solid elements, whose values rest on estimated surface energies, were 0.27 J/m² off (root mean square), but the 24 of a metal on a carbide, nitride or boride, mostly measured as liquid drops and then raised by 28% (the median by which the solid metals' calculated surface energies exceed their liquids' measured surface tensions), were 1.3 J/m² too high on average, and their differences hardly beat predicting none (1.15 against 1.26 J/m²). The work functions of 41 faces, nearly all of elements, were 0.31 eV off, and 0.11 eV too low on average. Works between other compounds, and the distance, are unchecked. About a fifth of the library was added after this comparison: most of its magnets, ordered alloys and semimetals, every crystal of over 24 atoms, and those with Pr, Nd or a noble gas.", "properties": {"work of separation": {"bar": "missed, with an error in a change of 1.18 J/m², against a bar of 0.45 and 1.44 for predicting no change", "least_change_taken_as_resolved": "1.45 J/m²"}, "contact potential": {"bar": "missed, with an error in a change of 0.41 eV, against a bar of 0.30 and 0.82 for predicting no change", "least_change_taken_as_resolved": "0.45 eV"}}}, "warnings": ["Nothing tests how far the two crystals would react in time, or whether this interface could be grown. Other faces, endings or oxygen contents can give very different values."], "caution": "Some of these results are doubtful; see the notes after them.", "substrate": {"formula": "Zr", "space_group": "P6_3/mmc", "lattice_lengths_A": [3.236, 3.236, 5.14], "face": "(0001)", "cells_in_the_ending": 1, "outer_planes_before_relaxing": "Zr, Zr at 2.6 Å", "bare_work_function_eV": 4.38}, "film": {"formula": "SrSn2As2", "space_group": "R-3m", "lattice_lengths_A": [4.23, 4.23, 26.685], "face": "(0001)", "cells_in_the_ending": 1, "outer_planes_before_relaxing": "Sn, As at 1.4 Å", "on_the_relaxed_bare_face": "each element's outermost atom lies at a depth of 0.0 Å for Sn, 1.4 Å for As and 3.3 Å for Sr", "note": "The lattice lengths are the unstrained crystal's, and the bare levels the strained film's.", "bare_work_function_eV": 3.83}, "fit": "4 cells of SrSn₂As₂(0001) on 7 of Zr(0001), with [2-1-10] along [5-4-10], in 63.5 Å² and 75 atoms; the film is strained by +1.2% and +1.2% in the plane and −1.2% along its normal", "values": {"work_of_separation_J_per_m2": 1.51, "shortest_distance_across_A": 2.74, "contact_potential_eV": -0.55}, "standard_errors": {"contact_potential_eV": 0.15}, "definitions": {"work_of_separation_J_per_m2": "The energy to part the interface into two relaxed slabs, with the film still strained.", "shortest_distance_across_A": "The shortest distance between an atom of the substrate and one of the film.", "contact_potential_eV": "The film's work function less the substrate's, on the bare faces that join.", "standard_errors": "Rough allowances for tied endings, a field in a slab, charge in r²SCAN's bands or a semimetal's gap on the k-mesh. They aren't statistical, and leave out the method's own error."}, "search": ["the learned potential PET-MAD, with D3's dispersion, relaxed 32 placings, and has a work of separation of 1.73 J/m² for this one", "Zr ends, before relaxing and in one cell of its face, in Zr, Zr at 2.6 Å", "SrSn₂As₂ ends, before relaxing and in one cell of its face, in Sn, As at 1.4 Å"], "other_endings": [], "bonding": "shortest distance across 2.74 Å (Sn–Zr, the film's atom first); contacts within 1.17 times their covalent radii and 0.7 Å of both atoms' shortest: Sn–Zr 14.2 per nm² at 2.74–3.50 Å", "structure": {"cell_A": [[-1.618, 8.408, 0.0], [-6.473, -5.605, 0.0], [0.0, 0.0, 43.2]], "symbols": "Zr Zr Zr Zr Zr Zr Zr Zr Zr Zr Zr Zr Zr Zr Zr Zr Zr Zr Zr Zr Zr Zr Zr Zr Zr Zr Zr Zr Zr Zr Zr Zr Zr Zr Zr Sn As Sr As Sn Sn As Sr As Sn Sn As Sr As Sn Sn As Sr As Sn Sn As Sr As Sn Sn As Sr As Sn Sn As Sr As Sn Sn As Sr As Sn", "substrate_atoms": 35, "positions_from_the_learned_potential_A": [[-3.25, -1.87, 7.6], [-4.85, -0.94, 10.02], [-3.24, -1.87, 12.63], [-4.72, -0.89, 15.19], [-3.37, -1.84, 18.32], [-4.87, 0.93, 7.6], [-6.47, 1.87, 10.02], [-4.85, 0.93, 12.63], [-6.46, 1.82, 15.26], [-4.82, 0.9, 17.72], [-1.63, 0.93, 7.6], [-3.24, 1.87, 10.02], [-1.62, 0.93, 12.63], [-3.23, 1.91, 15.21], [-1.61, 0.92, 17.69], [-3.25, 3.74, 7.6], [-4.85, 4.67, 10.02], [-3.24, 3.74, 12.63], [-4.89, 4.74, 15.3], [-3.23, 3.74, 17.7], [-6.48, 3.74, 7.6], [-6.47, -3.74, 10.02], [-6.47, 3.74, 12.63], [-6.47, -3.85, 15.11], [-6.49, 3.75, 17.7], [-6.48, -1.87, 7.6], [-1.62, 4.67, 10.02], [-6.47, -1.87, 12.63], [-1.66, 4.71, 15.13], [-6.42, -1.89, 17.35], [-1.63, 6.54, 7.6], [-1.62, -0.94, 10.02], [-1.62, 6.54, 12.63], [-1.65, -0.98, 15.29], [-1.68, 6.49, 17.75], [-6.92, 2.1, 35.6], [-5.31, 0.23, 34.24], [-4.5, 2.57, 32.33], [-6.92, 2.1, 30.38], [-6.11, 4.44, 29.04], [-4.49, 2.57, 26.83], [-6.92, 2.1, 25.5], [-5.27, 0.22, 23.63], [-4.53, 2.55, 21.61], [-7.0, 2.12, 20.31], [-2.88, 0.7, 35.6], [-2.88, 7.24, 34.24], [-0.45, 1.17, 32.33], [-2.88, 0.7, 30.38], [-2.07, 3.04, 29.04], [-0.45, 1.17, 26.83], [-2.88, 0.7, 25.5], [-2.9, 7.24, 23.62], [-0.54, 1.16, 21.62], [-2.97, 0.72, 20.29], [-6.11, -2.1, 35.6], [-6.11, 4.44, 34.24], [-3.69, -1.63, 32.33], [-6.11, -2.1, 30.38], [-5.3, 0.24, 29.04], [-3.68, -1.64, 26.83], [-6.11, -2.1, 25.5], [-6.13, 4.43, 23.59], [-3.65, -1.75, 21.42], [-6.25, -2.24, 20.09], [-3.68, 4.91, 35.6], [-2.07, 3.04, 34.24], [-1.26, 5.37, 32.33], [-3.68, 4.91, 30.38], [-2.88, 7.24, 29.04], [-1.26, 5.37, 26.83], [-3.69, 4.91, 25.5], [-2.08, 3.06, 23.63], [-1.16, 5.45, 21.73], [-3.44, 4.92, 20.39]], "relaxed_positions_A": [[-3.25, -1.87, 7.6], [-4.85, -0.94, 10.02], [-3.24, -1.87, 12.63], [-4.67, -0.85, 15.21], [-3.28, -1.88, 18.05], [-4.87, 0.93, 7.6], [-6.47, 1.87, 10.02], [-4.85, 0.93, 12.63], [-6.44, 1.79, 15.26], [-4.84, 0.94, 17.79], [-1.63, 0.93, 7.6], [-3.24, 1.87, 10.02], [-1.62, 0.93, 12.63], [-3.23, 1.92, 15.25], [-1.61, 0.94, 17.74], [-3.25, 3.74, 7.6], [-4.85, 4.67, 10.02], [-3.24, 3.74, 12.63], [-4.92, 4.74, 15.33], [-3.16, 3.78, 17.72], [-6.48, 3.74, 7.6], [-6.47, -3.74, 10.02], [-6.47, 3.74, 12.63], [-6.48, -3.91, 15.1], [-6.55, 3.71, 17.7], [-6.48, -1.87, 7.6], [-1.62, 4.67, 10.02], [-6.47, -1.87, 12.63], [-1.69, 4.73, 15.11], [-6.42, -1.92, 17.25], [-1.63, 6.54, 7.6], [-1.62, -0.94, 10.02], [-1.62, 6.54, 12.63], [-1.65, -0.98, 15.34], [-1.64, 6.48, 17.76], [-6.89, 2.08, 35.7], [-5.27, 0.21, 34.33], [-4.46, 2.54, 32.42], [-6.89, 2.08, 30.47], [-6.08, 4.41, 29.14], [-4.46, 2.54, 26.93], [-6.89, 2.08, 25.59], [-5.25, 0.18, 23.66], [-4.49, 2.49, 21.69], [-6.96, 2.1, 20.32], [-2.84, 0.67, 35.7], [-2.85, 7.21, 34.33], [-0.42, 1.14, 32.42], [-2.84, 0.68, 30.47], [-2.03, 3.01, 29.14], [-0.41, 1.14, 26.93], [-2.85, 0.67, 25.59], [-2.86, 7.21, 23.65], [-0.44, 1.15, 21.67], [-2.85, 0.59, 20.41], [-6.08, -2.13, 35.7], [-6.08, 4.41, 34.33], [-3.65, -1.66, 32.42], [-6.08, -2.13, 30.47], [-5.27, 0.21, 29.14], [-3.65, -1.66, 26.93], [-6.08, -2.13, 25.59], [-6.09, 4.39, 23.64], [-3.67, -1.71, 21.62], [-6.44, -2.17, 19.98], [-3.65, 4.88, 35.7], [-2.04, 3.01, 34.33], [-1.23, 5.35, 32.42], [-3.65, 4.88, 30.47], [-2.84, 7.21, 29.14], [-1.22, 5.34, 26.93], [-3.65, 4.88, 25.59], [-2.05, 3.01, 23.66], [-1.21, 5.38, 21.72], [-3.62, 4.92, 20.43]], "largest_force_eV_per_A": 0.056}, "notes_on_the_results": {"warnings": ["SrSn₂As₂ has few states at its Fermi level, which its faces, strain or doping can therefore move, and it's calculated without spin–orbit coupling. On this k-mesh its slab shows a gap of 0.31 eV, within which that level is unsure, and the standard errors allow half of it."]}, "run_times": ["structure search with the learned potential PET-MAD and D3 (75 atoms): 63 s on 16 vCPUs (AMD EPYC).", "r²SCAN+rVV10 relaxation of a slab in our DFT code, 3 runs (35 to 75 atoms): 28 to 249 s each on 16 vCPUs (AMD EPYC, Intel Xeon).", "r²SCAN+rVV10 single point of a slab in our DFT code (75 atoms): 358 s on 60 vCPUs (Intel Xeon).", "r²SCAN+rVV10 single point of a slab in our DFT code, 2 runs (35 to 40 atoms): 145 to 169 s each on 16 vCPUs (Intel Xeon)."]}